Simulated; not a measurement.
{"series": "Core levels after adsorption of Si(nPr)(OMe)3 on amorphous SiO₂", "what_changes": "how the surface is ended", "about": "These values are gathered from the members' own records, and the series may have further members that aren't given here. A pair of members is compared in the methods that have both. The methods disagree on it if two put it in opposite orders, each by more than any stated margin, and it's otherwise too close to tell if one is within that margin. Signs are counted likewise. A percentage is null where the mean size is within the margin. Agreement between methods doesn't show that they're right.", "quantities": [{"quantity": "Si 2p3/2 binding energy from the clean face's vacuum level, in eV", "methods_and_checks": ["Plane-wave PAW DFT in VASP 6.6.1, as the difference of total energies with and without a core hole, corrected on a surface for the hole's periodic images. Each functional takes the same structure, which r²SCAN+rVV10 in our DFT code relaxed, mostly from a learned potential's proposal. Each element's binding energies are tied to one measured line, so the functionals' agreement on their size shows little, and it's their changes between members that test them. The runs have a frozen core, and on our test molecules r²SCAN's 2p shifts of Al, Si, P and S were on average 6 to 7% larger than all-electron PySCF's, by up to 0.6 eV, and some metals' were off by as large a share or more. A small shift whose initial- and final-state parts nearly cancel can be off by a larger one. A member with unlike atoms of an element gives the sort that its note names. Unless the quantity names an element, that atom can be of another element from one member to the next, as the one that binds comes first. Outside metals each face has its own zero, its vacuum level, so a change of binding energy between faces includes that of their potentials, and spectra wouldn't show it as it stands. Members can differ in their site and coverage, and their own records have the known errors."], "members": [{"member": "amorphous SiO₂ with 4.1 Si–CH₃ per nm²", "note": "2p3/2 of Si in Si(nPr)(OMe)3 (which has no bond to the surface), bonded to 3 O and C; its sort is unchecked against measurements", "r²SCAN": 106.43, "HSE06": 106.47, "PBEsol": 106.3}, {"member": "amorphous SiO₂ with 4.1 OH per nm²", "note": "2p3/2 of Si in Si(nPr)(OMe)3 (which has no bond to the surface), bonded to 3 O and C; its sort is unchecked against measurements", "r²SCAN": 107.46, "HSE06": 107.5, "PBEsol": 107.32}, {"member": "dried amorphous SiO₂, with strained, exposed Si and 1.4 free OH per nm²", "note": "2p3/2 of Si in Si(nPr)(OMe)3, bonded to 3 O and C, and to O of the surface; its sort is unchecked against measurements", "r²SCAN": 108.65, "HSE06": 108.73, "PBEsol": 108.45}], "agreement": {"margin": 0.1, "all methods": {"on_each_member's_sign": {"agree": 3, "disagree": 0}, "on_each_pair's_order": {"agree": 3, "disagree": 0}}, "HSE06 against r²SCAN": {"on_each_member's_sign": {"agree": 3, "disagree": 0}, "on_each_pair's_order": {"agree": 3, "disagree": 0}, "mean_difference": 0.0533, "mean_absolute_difference_as_percent_of_the_mean_size": 0.0, "mean_absolute_difference_in_changes_between_members_as_percent_of_their_mean_size": 1.8}, "PBEsol against r²SCAN": {"on_each_member's_sign": {"agree": 3, "disagree": 0}, "on_each_pair's_order": {"agree": 3, "disagree": 0}, "mean_difference": -0.157, "mean_absolute_difference_as_percent_of_the_mean_size": 0.1, "mean_absolute_difference_in_changes_between_members_as_percent_of_their_mean_size": 3.2}}}, {"quantity": "shift from free Si(nPr)(OMe)3's Si bonded to 3 O and C, in eV", "methods_and_checks": ["Plane-wave PAW DFT in VASP 6.6.1, as the difference of total energies with and without a core hole, corrected on a surface for the hole's periodic images. Each functional takes the same structure, which r²SCAN+rVV10 in our DFT code relaxed, mostly from a learned potential's proposal. Each element's binding energies are tied to one measured line, so the functionals' agreement on their size shows little, and it's their changes between members that test them. The runs have a frozen core, and on our test molecules r²SCAN's 2p shifts of Al, Si, P and S were on average 6 to 7% larger than all-electron PySCF's, by up to 0.6 eV, and some metals' were off by as large a share or more. A small shift whose initial- and final-state parts nearly cancel can be off by a larger one. A member with unlike atoms of an element gives the sort that its note names. Unless the quantity names an element, that atom can be of another element from one member to the next, as the one that binds comes first. Outside metals each face has its own zero, its vacuum level, so a change of binding energy between faces includes that of their potentials, and spectra wouldn't show it as it stands. Members can differ in their site and coverage, and their own records have the known errors."], "members": [{"member": "amorphous SiO₂ with 4.1 Si–CH₃ per nm²", "note": "2p3/2 of Si in Si(nPr)(OMe)3 (which has no bond to the surface), bonded to 3 O and C; counted from free Si(nPr)(OMe)3's Si bonded to 3 O and C; its sort is unchecked against measurements", "r²SCAN": -0.7, "HSE06": -0.7, "PBEsol": -0.73}, {"member": "amorphous SiO₂ with 4.1 OH per nm²", "note": "2p3/2 of Si in Si(nPr)(OMe)3 (which has no bond to the surface), bonded to 3 O and C; counted from free Si(nPr)(OMe)3's Si bonded to 3 O and C; its sort is unchecked against measurements", "r²SCAN": 0.33, "HSE06": 0.32, "PBEsol": 0.29}, {"member": "dried amorphous SiO₂, with strained, exposed Si and 1.4 free OH per nm²", "note": "2p3/2 of Si in Si(nPr)(OMe)3, bonded to 3 O and C, and to O of the surface; counted from free Si(nPr)(OMe)3's Si bonded to 3 O and C; its sort is unchecked against measurements", "r²SCAN": 1.52, "HSE06": 1.56, "PBEsol": 1.42}], "agreement": {"margin": 0.1, "all methods": {"on_each_member's_sign": {"agree": 3, "disagree": 0}, "on_each_pair's_order": {"agree": 3, "disagree": 0}}, "HSE06 against r²SCAN": {"on_each_member's_sign": {"agree": 3, "disagree": 0}, "on_each_pair's_order": {"agree": 3, "disagree": 0}, "mean_difference": 0.01, "mean_absolute_difference_as_percent_of_the_mean_size": 2.0, "mean_absolute_difference_in_changes_between_members_as_percent_of_their_mean_size": 2.3}, "PBEsol against r²SCAN": {"on_each_member's_sign": {"agree": 3, "disagree": 0}, "on_each_pair's_order": {"agree": 3, "disagree": 0}, "mean_difference": -0.0567, "mean_absolute_difference_as_percent_of_the_mean_size": 6.7, "mean_absolute_difference_in_changes_between_members_as_percent_of_their_mean_size": 3.2}}}, {"quantity": "O 1s binding energy from the clean face's vacuum level, in eV", "methods_and_checks": ["Plane-wave PAW DFT in VASP 6.6.1, as the difference of total energies with and without a core hole, corrected on a surface for the hole's periodic images. Each functional takes the same structure, which r²SCAN+rVV10 in our DFT code relaxed, mostly from a learned potential's proposal. Each element's binding energies are tied to one measured line, so the functionals' agreement on their size shows little, and it's their changes between members that test them. The runs have a frozen core, and on our test molecules r²SCAN's 2p shifts of Al, Si, P and S were on average 6 to 7% larger than all-electron PySCF's, by up to 0.6 eV, and some metals' were off by as large a share or more. A small shift whose initial- and final-state parts nearly cancel can be off by a larger one. A member with unlike atoms of an element gives the sort that its note names. Unless the quantity names an element, that atom can be of another element from one member to the next, as the one that binds comes first. Outside metals each face has its own zero, its vacuum level, so a change of binding energy between faces includes that of their potentials, and spectra wouldn't show it as it stands. Members can differ in their site and coverage, and their own records have the known errors."], "members": [{"member": "amorphous SiO₂ with 4.1 Si–CH₃ per nm²", "note": "1s of O in Si(nPr)(OMe)3 (which has no bond to the surface), bonded to C and Si; its sort is unchecked against measurements", "r²SCAN": 537.13, "HSE06": 537.11, "PBEsol": 537.2}, {"member": "amorphous SiO₂ with 4.1 OH per nm²", "note": "1s of O in Si(nPr)(OMe)3 (which has no bond to the surface), bonded to C and Si; the mean of 1 at 537.89 and 2 at 538.12 in r²SCAN; its sort is unchecked against measurements", "r²SCAN": 538.04, "HSE06": 538.01, "PBEsol": 538.1}, {"member": "dried amorphous SiO₂, with strained, exposed Si and 1.4 free OH per nm²", "note": "1s of O in Si(nPr)(OMe)3, bonded to C and Si, and to Si of the surface; the mean of 1 at 539.00 and 1 at 539.43 in r²SCAN; its sort is unchecked against measurements", "r²SCAN": 539.21, "HSE06": 539.21, "PBEsol": 539.28}], "agreement": {"margin": 0.1, "all methods": {"on_each_member's_sign": {"agree": 3, "disagree": 0}, "on_each_pair's_order": {"agree": 3, "disagree": 0}}, "HSE06 against r²SCAN": {"on_each_member's_sign": {"agree": 3, "disagree": 0}, "on_each_pair's_order": {"agree": 3, "disagree": 0}, "mean_difference": -0.0167, "mean_absolute_difference_as_percent_of_the_mean_size": 0.0, "mean_absolute_difference_in_changes_between_members_as_percent_of_their_mean_size": 1.4}, "PBEsol against r²SCAN": {"on_each_member's_sign": {"agree": 3, "disagree": 0}, "on_each_pair's_order": {"agree": 3, "disagree": 0}, "mean_difference": 0.0667, "mean_absolute_difference_as_percent_of_the_mean_size": 0.0, "mean_absolute_difference_in_changes_between_members_as_percent_of_their_mean_size": 0.5}}}, {"quantity": "shift from free Si(nPr)(OMe)3's O bonded to C and Si, in eV", "methods_and_checks": ["Plane-wave PAW DFT in VASP 6.6.1, as the difference of total energies with and without a core hole, corrected on a surface for the hole's periodic images. Each functional takes the same structure, which r²SCAN+rVV10 in our DFT code relaxed, mostly from a learned potential's proposal. Each element's binding energies are tied to one measured line, so the functionals' agreement on their size shows little, and it's their changes between members that test them. The runs have a frozen core, and on our test molecules r²SCAN's 2p shifts of Al, Si, P and S were on average 6 to 7% larger than all-electron PySCF's, by up to 0.6 eV, and some metals' were off by as large a share or more. A small shift whose initial- and final-state parts nearly cancel can be off by a larger one. A member with unlike atoms of an element gives the sort that its note names. Unless the quantity names an element, that atom can be of another element from one member to the next, as the one that binds comes first. Outside metals each face has its own zero, its vacuum level, so a change of binding energy between faces includes that of their potentials, and spectra wouldn't show it as it stands. Members can differ in their site and coverage, and their own records have the known errors."], "members": [{"member": "amorphous SiO₂ with 4.1 Si–CH₃ per nm²", "note": "1s of O in Si(nPr)(OMe)3 (which has no bond to the surface), bonded to C and Si; counted from free Si(nPr)(OMe)3's O bonded to C and Si; its sort is unchecked against measurements", "r²SCAN": -0.66, "HSE06": -0.64, "PBEsol": -0.69}, {"member": "amorphous SiO₂ with 4.1 OH per nm²", "note": "1s of O in Si(nPr)(OMe)3 (which has no bond to the surface), bonded to C and Si; the mean of 1 at 0.12 and 2 at 0.32 in r²SCAN; counted from free Si(nPr)(OMe)3's O bonded to C and Si; its sort is unchecked against measurements", "r²SCAN": 0.25, "HSE06": 0.25, "PBEsol": 0.21}, {"member": "dried amorphous SiO₂, with strained, exposed Si and 1.4 free OH per nm²", "note": "1s of O in Si(nPr)(OMe)3, bonded to C and Si, and to Si of the surface; the mean of 1 at 1.23 and 1 at 1.58 in r²SCAN; counted from free Si(nPr)(OMe)3's O bonded to C and Si and free Si(nPr)(OMe)3's O bonded to C and Si (the one at 537.85 eV in r²SCAN, 1.42 and 1.64 Å from its heavy neighbours); its sort is unchecked against measurements", "r²SCAN": 1.4, "HSE06": 1.44, "PBEsol": 1.37}], "agreement": {"margin": 0.1, "all methods": {"on_each_member's_sign": {"agree": 3, "disagree": 0}, "on_each_pair's_order": {"agree": 3, "disagree": 0}}, "HSE06 against r²SCAN": {"on_each_member's_sign": {"agree": 3, "disagree": 0}, "on_each_pair's_order": {"agree": 3, "disagree": 0}, "mean_difference": 0.02, "mean_absolute_difference_as_percent_of_the_mean_size": 2.6, "mean_absolute_difference_in_changes_between_members_as_percent_of_their_mean_size": 1.9}, "PBEsol against r²SCAN": {"on_each_member's_sign": {"agree": 3, "disagree": 0}, "on_each_pair's_order": {"agree": 3, "disagree": 0}, "mean_difference": -0.0333, "mean_absolute_difference_as_percent_of_the_mean_size": 4.3, "mean_absolute_difference_in_changes_between_members_as_percent_of_their_mean_size": 0.5}}}, {"quantity": "C 1s binding energy from the clean face's vacuum level, in eV", "methods_and_checks": ["Plane-wave PAW DFT in VASP 6.6.1, as the difference of total energies with and without a core hole, corrected on a surface for the hole's periodic images. Each functional takes the same structure, which r²SCAN+rVV10 in our DFT code relaxed, mostly from a learned potential's proposal. Each element's binding energies are tied to one measured line, so the functionals' agreement on their size shows little, and it's their changes between members that test them. The runs have a frozen core, and on our test molecules r²SCAN's 2p shifts of Al, Si, P and S were on average 6 to 7% larger than all-electron PySCF's, by up to 0.6 eV, and some metals' were off by as large a share or more. A small shift whose initial- and final-state parts nearly cancel can be off by a larger one. A member with unlike atoms of an element gives the sort that its note names. Unless the quantity names an element, that atom can be of another element from one member to the next, as the one that binds comes first. Outside metals each face has its own zero, its vacuum level, so a change of binding energy between faces includes that of their potentials, and spectra wouldn't show it as it stands. Members can differ in their site and coverage, and their own records have the known errors."], "members": [{"member": "amorphous SiO₂ with 4.1 Si–CH₃ per nm²", "note": "1s of C in Si(nPr)(OMe)3 (which has no bond to the surface), bonded to 3 H and O; its sort is unchecked against measurements", "r²SCAN": 291.41, "HSE06": 291.44, "PBEsol": 291.32}, {"member": "amorphous SiO₂ with 4.1 OH per nm²", "note": "1s of C in Si(nPr)(OMe)3 (which has no bond to the surface), bonded to 2 H, C and Si; its sort is unchecked against measurements", "r²SCAN": 289.51, "HSE06": 289.57, "PBEsol": 289.57}, {"member": "dried amorphous SiO₂, with strained, exposed Si and 1.4 free OH per nm²", "note": "1s of C in Si(nPr)(OMe)3, bonded to 3 H and O; its sort is unchecked against measurements", "r²SCAN": 292.85, "HSE06": 292.9, "PBEsol": 292.74}]}, {"quantity": "shift from free Si(nPr)(OMe)3's C bonded to 3 H and O, in eV", "methods_and_checks": ["Plane-wave PAW DFT in VASP 6.6.1, as the difference of total energies with and without a core hole, corrected on a surface for the hole's periodic images. Each functional takes the same structure, which r²SCAN+rVV10 in our DFT code relaxed, mostly from a learned potential's proposal. Each element's binding energies are tied to one measured line, so the functionals' agreement on their size shows little, and it's their changes between members that test them. The runs have a frozen core, and on our test molecules r²SCAN's 2p shifts of Al, Si, P and S were on average 6 to 7% larger than all-electron PySCF's, by up to 0.6 eV, and some metals' were off by as large a share or more. A small shift whose initial- and final-state parts nearly cancel can be off by a larger one. A member with unlike atoms of an element gives the sort that its note names. Unless the quantity names an element, that atom can be of another element from one member to the next, as the one that binds comes first. Outside metals each face has its own zero, its vacuum level, so a change of binding energy between faces includes that of their potentials, and spectra wouldn't show it as it stands. Members can differ in their site and coverage, and their own records have the known errors."], "members": [{"member": "amorphous SiO₂ with 4.1 Si–CH₃ per nm²", "note": "1s of C in Si(nPr)(OMe)3 (which has no bond to the surface), bonded to 3 H and O; counted from free Si(nPr)(OMe)3's C bonded to 3 H and O; its sort is unchecked against measurements. Of its like atoms that share a line, only the one with the hole gives the shift. They differ in the gas, so a step to another member can include a change of atom.", "r²SCAN": -0.68, "HSE06": -0.67, "PBEsol": -0.71}, {"member": "amorphous SiO₂ with 4.1 OH per nm²", "note": "1s of C in Si(nPr)(OMe)3 (which has no bond to the surface), bonded to 3 H and O; counted from free Si(nPr)(OMe)3's C bonded to 3 H and O (the mean of 3 such atoms, at 292.16 eV in r²SCAN, which lie from 292.09 to 292.29); its sort is unchecked against measurements", "r²SCAN": -0.03, "HSE06": -0.04, "PBEsol": -0.07}, {"member": "dried amorphous SiO₂, with strained, exposed Si and 1.4 free OH per nm²", "note": "1s of C in Si(nPr)(OMe)3, bonded to 3 H and O; counted from free Si(nPr)(OMe)3's C bonded to 3 H and O (the mean of 3 such atoms, at 292.16 eV in r²SCAN, which lie from 292.09 to 292.29); its sort is unchecked against measurements", "r²SCAN": 0.69, "HSE06": 0.71, "PBEsol": 0.64}], "agreement": {"margin": 0.1, "all methods": {"on_each_member's_sign": {"agree": 2, "disagree": 0, "too_close_to_tell": 1}, "on_each_pair's_order": {"agree": 3, "disagree": 0}}, "HSE06 against r²SCAN": {"on_each_member's_sign": {"agree": 2, "disagree": 0, "too_close_to_tell": 1}, "on_each_pair's_order": {"agree": 3, "disagree": 0}, "mean_difference": 0.00667, "mean_absolute_difference_as_percent_of_the_mean_size": 2.9, "mean_absolute_difference_in_changes_between_members_as_percent_of_their_mean_size": 2.2}, "PBEsol against r²SCAN": {"on_each_member's_sign": {"agree": 2, "disagree": 0, "too_close_to_tell": 1}, "on_each_pair's_order": {"agree": 3, "disagree": 0}, "mean_difference": -0.04, "mean_absolute_difference_as_percent_of_the_mean_size": 8.6, "mean_absolute_difference_in_changes_between_members_as_percent_of_their_mean_size": 1.5}}}, {"quantity": "shift from free Si(nPr)(OMe)3's C bonded to 2 H, C and Si, in eV", "methods_and_checks": ["Plane-wave PAW DFT in VASP 6.6.1, as the difference of total energies with and without a core hole, corrected on a surface for the hole's periodic images. Each functional takes the same structure, which r²SCAN+rVV10 in our DFT code relaxed, mostly from a learned potential's proposal. Each element's binding energies are tied to one measured line, so the functionals' agreement on their size shows little, and it's their changes between members that test them. The runs have a frozen core, and on our test molecules r²SCAN's 2p shifts of Al, Si, P and S were on average 6 to 7% larger than all-electron PySCF's, by up to 0.6 eV, and some metals' were off by as large a share or more. A small shift whose initial- and final-state parts nearly cancel can be off by a larger one. A member with unlike atoms of an element gives the sort that its note names. Unless the quantity names an element, that atom can be of another element from one member to the next, as the one that binds comes first. Outside metals each face has its own zero, its vacuum level, so a change of binding energy between faces includes that of their potentials, and spectra wouldn't show it as it stands. Members can differ in their site and coverage, and their own records have the known errors."], "members": [{"member": "amorphous SiO₂ with 4.1 Si–CH₃ per nm²", "note": "1s of C in Si(nPr)(OMe)3 (which has no bond to the surface), bonded to 2 H, C and Si; counted from free Si(nPr)(OMe)3's C bonded to 2 H, C and Si; its sort is unchecked against measurements", "r²SCAN": -0.74, "HSE06": -0.74, "PBEsol": -0.78}, {"member": "amorphous SiO₂ with 4.1 OH per nm²", "note": "1s of C in Si(nPr)(OMe)3 (which has no bond to the surface), bonded to 2 H, C and Si; counted from free Si(nPr)(OMe)3's C bonded to 2 H, C and Si; its sort is unchecked against measurements", "r²SCAN": -0.27, "HSE06": -0.26, "PBEsol": -0.32}, {"member": "dried amorphous SiO₂, with strained, exposed Si and 1.4 free OH per nm²", "note": "1s of C in Si(nPr)(OMe)3, bonded to 2 H, C and Si; counted from free Si(nPr)(OMe)3's C bonded to 2 H, C and Si; its sort is unchecked against measurements", "r²SCAN": 0.92, "HSE06": 0.94, "PBEsol": 0.86}], "agreement": {"margin": 0.1, "all methods": {"on_each_member's_sign": {"agree": 3, "disagree": 0}, "on_each_pair's_order": {"agree": 3, "disagree": 0}}, "HSE06 against r²SCAN": {"on_each_member's_sign": {"agree": 3, "disagree": 0}, "on_each_pair's_order": {"agree": 3, "disagree": 0}, "mean_difference": 0.01, "mean_absolute_difference_as_percent_of_the_mean_size": 1.6, "mean_absolute_difference_in_changes_between_members_as_percent_of_their_mean_size": 1.2}, "PBEsol against r²SCAN": {"on_each_member's_sign": {"agree": 3, "disagree": 0}, "on_each_pair's_order": {"agree": 3, "disagree": 0}, "mean_difference": -0.05, "mean_absolute_difference_as_percent_of_the_mean_size": 7.8, "mean_absolute_difference_in_changes_between_members_as_percent_of_their_mean_size": 1.2}}}, {"quantity": "shift from free Si(nPr)(OMe)3's C bonded to 2 H and 2 C, in eV", "methods_and_checks": ["Plane-wave PAW DFT in VASP 6.6.1, as the difference of total energies with and without a core hole, corrected on a surface for the hole's periodic images. Each functional takes the same structure, which r²SCAN+rVV10 in our DFT code relaxed, mostly from a learned potential's proposal. Each element's binding energies are tied to one measured line, so the functionals' agreement on their size shows little, and it's their changes between members that test them. The runs have a frozen core, and on our test molecules r²SCAN's 2p shifts of Al, Si, P and S were on average 6 to 7% larger than all-electron PySCF's, by up to 0.6 eV, and some metals' were off by as large a share or more. A small shift whose initial- and final-state parts nearly cancel can be off by a larger one. A member with unlike atoms of an element gives the sort that its note names. Unless the quantity names an element, that atom can be of another element from one member to the next, as the one that binds comes first. Outside metals each face has its own zero, its vacuum level, so a change of binding energy between faces includes that of their potentials, and spectra wouldn't show it as it stands. Members can differ in their site and coverage, and their own records have the known errors."], "members": [{"member": "amorphous SiO₂ with 4.1 Si–CH₃ per nm²", "note": "1s of C in Si(nPr)(OMe)3 (which has no bond to the surface), bonded to 2 H and 2 C; counted from free Si(nPr)(OMe)3's C bonded to 2 H and 2 C; its sort is unchecked against measurements", "r²SCAN": -0.99, "HSE06": -0.98, "PBEsol": -1.02}, {"member": "amorphous SiO₂ with 4.1 OH per nm²", "note": "1s of C in Si(nPr)(OMe)3 (which has no bond to the surface), bonded to 2 H and 2 C; counted from free Si(nPr)(OMe)3's C bonded to 2 H and 2 C; its sort is unchecked against measurements", "r²SCAN": -0.5, "HSE06": -0.51, "PBEsol": -0.57}, {"member": "dried amorphous SiO₂, with strained, exposed Si and 1.4 free OH per nm²", "note": "1s of C in Si(nPr)(OMe)3, bonded to 2 H and 2 C; counted from free Si(nPr)(OMe)3's C bonded to 2 H and 2 C; its sort is unchecked against measurements", "r²SCAN": 0.71, "HSE06": 0.72, "PBEsol": 0.65}], "agreement": {"margin": 0.1, "all methods": {"on_each_member's_sign": {"agree": 3, "disagree": 0}, "on_each_pair's_order": {"agree": 3, "disagree": 0}}, "HSE06 against r²SCAN": {"on_each_member's_sign": {"agree": 3, "disagree": 0}, "on_each_pair's_order": {"agree": 3, "disagree": 0}, "mean_difference": 0.00333, "mean_absolute_difference_as_percent_of_the_mean_size": 1.4, "mean_absolute_difference_in_changes_between_members_as_percent_of_their_mean_size": 1.2}, "PBEsol against r²SCAN": {"on_each_member's_sign": {"agree": 3, "disagree": 0}, "on_each_pair's_order": {"agree": 3, "disagree": 0}, "mean_difference": -0.0533, "mean_absolute_difference_as_percent_of_the_mean_size": 7.3, "mean_absolute_difference_in_changes_between_members_as_percent_of_their_mean_size": 2.4}}}, {"quantity": "shift from free Si(nPr)(OMe)3's C bonded to 3 H and C, in eV", "methods_and_checks": ["Plane-wave PAW DFT in VASP 6.6.1, as the difference of total energies with and without a core hole, corrected on a surface for the hole's periodic images. Each functional takes the same structure, which r²SCAN+rVV10 in our DFT code relaxed, mostly from a learned potential's proposal. Each element's binding energies are tied to one measured line, so the functionals' agreement on their size shows little, and it's their changes between members that test them. The runs have a frozen core, and on our test molecules r²SCAN's 2p shifts of Al, Si, P and S were on average 6 to 7% larger than all-electron PySCF's, by up to 0.6 eV, and some metals' were off by as large a share or more. A small shift whose initial- and final-state parts nearly cancel can be off by a larger one. A member with unlike atoms of an element gives the sort that its note names. Unless the quantity names an element, that atom can be of another element from one member to the next, as the one that binds comes first. Outside metals each face has its own zero, its vacuum level, so a change of binding energy between faces includes that of their potentials, and spectra wouldn't show it as it stands. Members can differ in their site and coverage, and their own records have the known errors."], "members": [{"member": "amorphous SiO₂ with 4.1 Si–CH₃ per nm²", "note": "1s of C in Si(nPr)(OMe)3 (which has no bond to the surface), bonded to 3 H and C; counted from free Si(nPr)(OMe)3's C bonded to 3 H and C; its sort is unchecked against measurements", "r²SCAN": -0.98, "HSE06": -0.98, "PBEsol": -1.01}, {"member": "amorphous SiO₂ with 4.1 OH per nm²", "note": "1s of C in Si(nPr)(OMe)3 (which has no bond to the surface), bonded to 3 H and C; counted from free Si(nPr)(OMe)3's C bonded to 3 H and C; its sort is unchecked against measurements", "r²SCAN": -0.96, "HSE06": -0.96, "PBEsol": -1.04}, {"member": "dried amorphous SiO₂, with strained, exposed Si and 1.4 free OH per nm²", "note": "1s of C in Si(nPr)(OMe)3, bonded to 3 H and C; counted from free Si(nPr)(OMe)3's C bonded to 3 H and C; its sort is unchecked against measurements", "r²SCAN": 0.58, "HSE06": 0.6, "PBEsol": 0.54}], "agreement": {"margin": 0.1, "all methods": {"on_each_member's_sign": {"agree": 3, "disagree": 0}, "on_each_pair's_order": {"agree": 2, "disagree": 0, "too_close_to_tell": 1}}, "HSE06 against r²SCAN": {"on_each_member's_sign": {"agree": 3, "disagree": 0}, "on_each_pair's_order": {"agree": 2, "disagree": 0, "too_close_to_tell": 1}, "mean_difference": 0.00667, "mean_absolute_difference_as_percent_of_the_mean_size": 0.8, "mean_absolute_difference_in_changes_between_members_as_percent_of_their_mean_size": 1.3}, "PBEsol against r²SCAN": {"on_each_member's_sign": {"agree": 3, "disagree": 0}, "on_each_pair's_order": {"agree": 2, "disagree": 0, "too_close_to_tell": 1}, "mean_difference": -0.05, "mean_absolute_difference_as_percent_of_the_mean_size": 6.0, "mean_absolute_difference_in_changes_between_members_as_percent_of_their_mean_size": 3.2}}}]}